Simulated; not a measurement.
{"formula": "Mg2Mo3O8", "space_group": "P6_3mc", "property": "point defect", "of": {"defect": "Li on Mg's site", "site": ["Mg", "2b", "1/3", "2/3", 0]}, "method": {"name": "DD-RSH-CAM supercell at one k-point, with the atoms held where r²SCAN left them after a search in PBEsol, and corrected for its size", "program": "VASP 6.6.1, with our DFT code for the band gap and the permittivities, and pydefect 0.10.1 for the correction", "known_error": "Four deep acceptors' levels were 0.4 to 1.2 eV deeper than measured."}, "notes": ["Only the nearest neighbours are listed, so longer bonds may be left out.", "The remaining notes are on the crystal's structure and ground state.", "The gap in r²SCAN is typically 20 to 30% too narrow, by our tests."], "caution": "Some of these results are doubtful; see the notes after them.", "structure": {"cell": {"a": 5.754, "c": 9.923}, "sites": [["Mg", "2b", "1/3", "2/3", 0], ["Mg", "2b", "1/3", "2/3", 0.4355], ["Mo", "6c", 0.1455, 0.8545, 0.6968], ["O", "2a", 0, 0, 0.0543], ["O", "2b", "1/3", "2/3", 0.8024], ["O", "6c", 0.1674, 0.8326, 0.3138], ["O", "6c", 0.4875, 0.5125, 0.5806]], "relaxed_in": "r²SCAN", "starting_structure": "a measured one from the Crystallography Open Database"}, "values": {"host_band_gap_eV": 3.64, "stable_charges": [0, -1], "further_charges_may_be_stable": true, "transition_levels": [{"charges": "0/-1", "above_valence_band_eV": 1.34, "below_conduction_band_eV": 2.31}]}, "ground_state": {"method": "r²SCAN", "program": "our DFT code", "energy_above_hull_meV_per_atom": 0, "magnetic_order": "none"}, "notes_on_the_results": {"notes": ["Charges from +1 to −1 were calculated, in a supercell of 78 atoms whose images lie 9.9 Å apart. There, at one mean-value k-point, away from Γ, VASP relaxed seven defect structures with PBEsol, and then, with r²SCAN, the best at each charge that the defect held. A relaxation stops, often at its first step in the second functional, once it is predicted to gain under 4 meV more in the first or 8 meV in the second, and that gain is counted. One that runs out of steps may have up to 50 meV left. The size correction (after Kumagai and Oba) uses a static permittivity of 6.8 to 13.8 by axis. Of two sites it is on the one that is lowest at a charge of −1, by 0.25 eV in PBEsol. Its other charges were started only there, and on another site its levels may differ.", "VASP then ran DD-RSH-CAM on two of the defect's structures and on the perfect cell, with the atoms held. Those are the states that were stable in r²SCAN or might become so, and the hybrid hasn't tested any other charge. The valence-band top is the perfect cell's highest level, moved by r²SCAN's step from its k-point to the true top, and the gap of 3.6 eV is DD-RSH-CAM's by our DFT code. DD-RSH-CAM's share of exact exchange falls from 100% at short range to 18% at long range, which is the inverse of the crystal's electronic permittivity, and is half way between at 0.3 Å. Where a band edge is made of d levels whose shell isn't full, DD-RSH-CAM's gap can be far too wide: by 1 to 3 eV in the monoxides from MnO to NiO (Liu et al., 2020, J. Phys.: Condens. Matter 32, 015502). In our tests it is 0.7 eV too wide in TiO₂, whose shell is empty, and in LiCoO₂, whose cobalt has no moment, it is 6.5 eV where HSE06 gives 4.2.", "As the Fermi level rises through the gap, the defect's charge goes from 0 to −1. (0/−1) lies 1.34 eV above the valence-band top and 2.31 eV below the conduction-band bottom. No positive state was found to be stable in the gap (but no starting structure put a second hole into the first one's distortion).", "Counting from the valence-band top, the study from r²SCAN's energies, in HSE06's gap of 3.0 eV, has (0/−1) at 1.06 eV. That puts (0/−1) 1.92 eV below HSE06's conduction-band bottom. That study's energy at a charge of 0 isn't plain r²SCAN's, whose self-interaction tends to spread a carrier. The trapped hole's energy is taken from its orbital, as calculated in the same structure without that carrier.", "At a charge of −1, it has 4 O at 1.95 to 1.99 Å, where Mg had 4 O at 1.96 Å. At a charge of 0, with one unpaired electron and 81% of the atoms' spin on two Mo, it has 4 O at 1.95 to 2.01 Å, where Mg had 4 O at 1.96 Å.", "At a charge of 0, DD-RSH-CAM leaves a force of 0.7 eV/Å, net of any in the perfect cell, on an atom, so that state might gain up to some tenths of an eV by relaxing. With self-interaction taken out, the study in r²SCAN traps a hole 1.06 eV from the valence-band top, at a charge of 0. Methods can differ by half an eV or more on such a carrier, even on one structure."]}, "run_times": {"this_property": ["Our DFT code, r²SCAN DFPT permittivity and Born charges with their ground state (26 atoms, 75 k-points, further k-points of its own for the field's response): 23 s on 16 vCPUs (AMD EPYC).", "Our DFT code, RPA@r²SCAN dielectric matrix at one q-point with its ground state (26 atoms, 4 k-points, 1,187 empty bands, 150 eV screening cutoff): 29 s on 16 vCPUs (AMD EPYC).", "Our DFT code, DD-RSH-CAM single point (26 atoms, 48 k-points): 53 s on 16 vCPUs (AMD EPYC).", "Our DFT code, DD-RSH-CAM's screened stand-in single point with band energies (26 atoms, 48 k-points, bands at 1 k-point): 74 s on 16 vCPUs (AMD EPYC).", "Our DFT code, r²SCAN single point (26 atoms, 48 k-points): 14 s on 4 vCPUs (Intel Xeon).", "Our DFT code, HSE06 single point with band energies (26 atoms, 48 k-points, bands at 1 k-point): 59 s on 16 vCPUs (AMD EPYC).", "Our DFT code, r²SCAN single point with band energies (26 atoms, 75 k-points, bands at 4 k-points): 21 s on 4 vCPUs (Intel Xeon).", "Our DFT code, r²SCAN DFPT Γ-point phonons, permittivity and Born charges with their ground state (26 atoms, 75 k-points, further k-points of its own for the field's response): 3.0 min on 16 vCPUs (Intel Xeon).", "pydefect, finite-size charge corrections, 11 runs: 2 to 3 s each on 4 vCPUs (AMD EPYC), summing to 31 s.", "Its runs, timed or not, include those on the perfect crystal, and the semilocal search for the defect's structures."]}}